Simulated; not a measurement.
{"formula": "VMoP2", "space_group": "P-3m1", "property": "Bader charges", "method": {"name": "r²SCAN, with Bader's analysis of the density", "program": "our DFT code", "known_error": "In our tests on over 100 crystals, our DFT code's and VASP's mean charges of an element differed by 0.01 e in the median, and by about 0.3 e at most, in perchlorates, where our DFT code's match a calculation with all the electrons."}, "notes": ["A Bader charge is not an oxidation state: in a salt it's usually smaller, and in an alloy it also counts how the atoms share the space.", "Our own script averages the atoms' charges, and gives any maximum of the density on a bond between two like atoms of a non-metal or metalloid to those atoms.", "Electrons between the atoms, as in an electride, count as an atom's unless the density has a maximum there."], "structure": {"cell": {"a": 3.175, "c": 6.326}, "sites": [["V", "1a", 0, 0, 0], ["Mo", "1b", 0, 0, 0.5], ["P", "2d", "1/3", "2/3", 0.2409]], "relaxed_in": "r²SCAN", "starting_structure": "a calculated one from the Alexandria database"}, "values": {"mean_charges_e": {"V": 1.17, "Mo": 0.86, "P": -1.02}, "mean_basin_volumes_Å3": {"V": 9.3, "Mo": 13.3, "P": 16.3}}, "ground_state": {"method": "r²SCAN", "program": "our DFT code", "energy_above_hull_meV_per_atom": 25, "magnetic_order": "none"}, "notes_on_the_results": {"notes": ["The remaining notes are on the crystal's structure and ground state.", "The crystal lies 25 meV per atom above another structure of this formula, one from our own calculations in space group P6_3/mmc."]}, "run_times": {"this_property": ["Our DFT code, r²SCAN single point with Bader charges (4 atoms, 4,356 k-points): 24 s on 4 vCPUs (AMD EPYC)."]}}